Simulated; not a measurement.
{"formula": "SO3", "space_group": "P2_1/c", "property": "surface energy and band edges", "of": {"face": "(1 0 0)", "termination": "2 O, with S at 0.64 Å beneath it as cut"}, "method": {"name": "r²SCAN+rVV10 on a slab, with HSE06 for the band edges that are marked so", "program": "dft", "known_error": "In our tests on ten faces, ionisation energies were on average 0.4 eV off in HSE06 and 0.8 in r²SCAN, and up to 1.1 and 1.7 too low (MgO), and seven faces' affinities 0.3 and 0.4 eV off on average, and up to 0.9 and 1.2; the surface energy is untested."}, "notes": ["Layers, chains or molecules can stay where the learned potential left them, with forces under the limit, so the outer atoms' moves are unsure.", "The cut breaks no bond between nearest neighbours.", "The slab is bare and stoichiometric. A learned potential (PET-OMat) chose its cut and starting positions, from which r²SCAN+rVV10 relaxed it, with its middle held. A reconstruction may have been missed.", "The remaining notes are on the crystal's structure and ground state.", "The gap in r²SCAN+rVV10 is typically 20 to 30% too narrow, by our tests."], "caution": "Some of these results are doubtful; see the notes after them.", "values": {"surface_energy_J_per_m2": 0.11, "ionisation_energy_eV": 9.7, "electron_affinity_eV": 3.57, "ionisation_energy_hse06_eV": 10.59, "electron_affinity_hse06_eV": 3.1, "gap_at_face_eV": 6.12, "tensile_surface_stress_averaged_over_directions_N_per_m": 0.0, "outer_atoms_move_out_from_slab_middle_A": {"O": 0.03}}, "structure": {"cell": {"a": 6.062, "b": 4.03, "c": 8.85, "beta": 109.95}, "sites": [["S", "4e", 0.1807, 0.024, 0.295], ["O", "4e", 0.0029, 0.2268, 0.6645], ["O", "4e", 0.2868, 0.1961, 0.4403], ["O", "4e", 0.2977, 0.6472, 0.7059]], "relaxed_in": "r²SCAN+rVV10", "starting_structure": "a measured one from the Crystallography Open Database", "slab": {"atoms": 48, "thickness_A": 17.1, "surface_cell": {"a": 4.03, "b": 8.85, "gamma": 90.0}}}, "ground_state": {"method": "r²SCAN+rVV10", "program": "dft", "energy_above_hull_meV_per_atom": 0, "magnetic_order": "none"}, "notes_on_the_results": {"notes": ["The gap is wider than any in our tests, so the band edges may be off by more than in those.", "Another cut of this face gives 0.2 J/m².", "The remaining notes are on the crystal's structure and ground state.", "Its volume ends 8% smaller than in the measured structure from which it began. The calculation leaves out thermal and zero-point expansion."]}, "run_times": {"this_property": ["The learned potential PET-OMat, first guess at the structure, which DFT may not use (16 atoms): 11 s on 4 vCPUs (AMD EPYC).", "The learned potential PET-OMat, screening and relaxations of candidate slabs, 3 runs (at most 128 atoms): from 66 s (1 face) to 7.1 min (14 faces) on 16 vCPUs (Intel Xeon), summing to 9.5 min.", "r²SCAN+rVV10 relaxation in a fixed cell, 10 runs (cell with vacuum): from 28 s (48 atoms, 8 k-points, 2 steps) to 2.0 min (48 atoms, 8 k-points, 6 steps) on 16 vCPUs (AMD EPYC), summing to 12 min.", "r²SCAN+rVV10 single point, 12 runs (cell with vacuum): from 11 s (32 atoms, 6 k-points) to 46 s (48 atoms, 15 k-points) on 16 vCPUs, summing to 4.5 min.", "r²SCAN+rVV10 single point, 6 runs: from 11 s (16 atoms, 60 k-points) to 31 s (32 atoms, 6 k-points, cell with vacuum) on 4 vCPUs (AMD EPYC), summing to 1.8 min.", "r²SCAN+rVV10 single point with band energies, 5 runs (48 atoms, cell with vacuum): from 28 s (15 k-points, bands at 26 k-points) to 73 s (20 k-points, bands at 35 k-points) on 16 vCPUs, summing to 4.4 min.", "r²SCAN+rVV10 single point with band energies, 2 runs (16 atoms, bands at 1 k-point): 7 s (45 k-points) and 7 s (36 k-points) on 4 vCPUs (AMD EPYC).", "HSE06 single point with band energies (16 atoms, 45 k-points, bands at 1 k-point): 20 s on 16 vCPUs (AMD EPYC).", "HSE06 single point, 5 runs (32 atoms, 6 k-points, cell with vacuum): 47 s to 3.7 min each on 16 vCPUs, summing to 12 min.", "Together these used 12 vCPU-hours.", "These runs were for 5 cuts of its faces together."]}}